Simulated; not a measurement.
{"formula": "ZrSn3", "space_group": "Cmcm", "property": "Bader charges", "method": {"name": "r²SCAN, with Bader's analysis of the density", "program": "our DFT code", "known_error": "In our tests on over 100 crystals, our DFT code's and VASP's mean charges of an element differed by 0.01 e in the median, and by about 0.3 e at most, in perchlorates, where our DFT code's match a calculation with all the electrons."}, "notes": ["Sites are numbered by element in the order of the structure's list, and are given only where an element's atoms differ by 0.05 e or more.", "A Bader charge is not an oxidation state: in a salt it's usually smaller, and in an alloy it also counts how the atoms share the space.", "Our own script averages the atoms' charges, and gives any maximum of the density on a bond between two like atoms of a non-metal or metalloid to those atoms.", "Electrons between the atoms, as in an electride, count as an atom's unless the density has a maximum there.", "The values leave out spin–orbit coupling.", "The remaining notes are on the crystal's structure and ground state.", "r²SCAN puts grey tin, the reference for Sn, about 0.1 eV per atom too far below white tin, the metal (against the real difference in Mehl et al., arXiv:2010.07168). So a metal's formation energy can be about 0.1 eV too high for each Sn atom, as our fit to measured intermetallics also finds, with a wide scatter. That changes its energy above the hull only where elemental Sn is a competing phase."], "structure": {"cell": {"a": 4.249, "b": 21.3, "c": 4.291}, "sites": [["Zr", "4c", 0, 0.0787, 0.25], ["Sn", "4c", 0, 0.4521, 0.25], ["Sn", "4c", 0, 0.6824, 0.25], ["Sn", "4c", 0, 0.818, 0.25]], "relaxed_in": "r²SCAN", "starting_structure": "a calculated one from the Alexandria database"}, "values": {"mean_charges_e": {"Zr": 1.28, "Sn": -0.43}, "charges_of_unlike_sites_e": {"Sn1": -0.78, "Sn2": -0.26, "Sn3": -0.24}, "mean_basin_volumes_Å3": {"Zr": 17.3, "Sn": 26.6}}, "ground_state": {"method": "r²SCAN", "program": "our DFT code", "energy_above_hull_meV_per_atom": 91, "magnetic_order": "none"}, "run_times": {"this_property": ["Our DFT code, r²SCAN single point with Bader charges (8 atoms, 480 k-points): 29 s on 4 vCPUs (Intel Xeon)."]}}